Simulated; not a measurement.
{"formula": "FeInF5", "space_group": "Immm", "property": "magnetic ground state among collinear orders", "method": {"name": "r²SCAN+U (U = 2.5 eV on Fe)", "program": "dft", "known_error": "On oxides and halides with a U in our tests, it told rightly whether a magnet has a net moment or is an antiferromagnet in 158 of 184, missed measured ordered moments by 0.3 μB on average, and gave an order to 10 of 11 that really have none. Its competing phases and elements may have used any of our builds. Put on one zero, their energies agreed within 0.13 meV per atom in nine of ten, but about one magnetic run in fifty ended in another state."}, "notes": ["The moments are spins alone, and a site's is that within a sphere whose radius is about 0.4 of its atom's shortest bond.", "A label such as F3 counts that element's sites, in the structure's order.", "In our tests on five chlorides and bromides, the gap in r²SCAN with a U was up to 1.5 eV too narrow. We have tested no fluoride, whose gap may be several eV too narrow."], "caution": "Some of these results are doubtful; see the notes after them.", "structure": {"cell": {"a": 4.01, "b": 6.6, "c": 7.988}, "sites": [["Fe", "2a", 0, 0, 0], ["In", "2c", 0.5, 0.5, 0], ["F", "2d", 0.5, 0, 0.5], ["F", "4h", 0, 0.3127, 0.5], ["F", "4i", 0, 0, 0.2383]], "relaxed_in": "r²SCAN+U (U = 2.5 eV on Fe)", "starting_structure": "a calculated one from the Alexandria database"}, "values": {"magnetic_order": "antiferromagnetic", "kind_of_order_is_decided_in_this_method": true, "net_moment_μB_per_formula_unit": 0.0, "site_moments_μB": {"Fe": [3.37, -3.37], "F3": [0.04, -0.04]}, "list_of_orders": [{"order": "the ground state's order (spins opposed in all of the Fe–Fe pairs at 4.01 Å, half at 5.56 Å and all at 6.60 Å)", "energy_meV_per_magnetic_atom": -2.8}, {"order": "spins opposed in all of the Fe–Fe pairs at 4.01 Å, half at 5.56 Å and none at 6.60 Å", "energy_meV_per_magnetic_atom": -2.7}, {"order": "spins opposed in none of the Fe–Fe pairs at 4.01 Å, all at 5.56 Å and none at 6.60 Å", "energy_meV_per_magnetic_atom": -0.9}, {"order": "spins opposed in none of the Fe–Fe pairs at 4.01 Å, half at 5.56 Å and all at 6.60 Å", "energy_meV_per_magnetic_atom": -0.5}, {"order": "parallel spins", "energy_meV_per_magnetic_atom": 0}]}, "ground_state": {"method": "r²SCAN+U", "program": "dft", "energy_above_hull_meV_per_atom": 88}, "notes_on_the_results": {"notes": ["By their coarse meshes of k-points, the list's energies can be several meV off.", "Spins are opposed in all of the Fe–Fe pairs at 4.01 Å and in half at 5.56 Å. The spins form alternating (110) layers, 3.4 Å apart.", "This is the lowest state found from six collinear starts. The list's distances and energies, per Fe, are from rougher runs with fewer k-points, on the structure relaxed from parallel spins. With the full k-points, and relaxed only where that promised a gain, this state lies 2.8 meV per Fe below parallel spins. Relaxing this order promised next to no gain, so its structure is the one to which the parallel start relaxed. The list leaves out the state without moments, which lies at +3130.", "The electrons with a U may settle in several states, and this is the lowest that a search found in this cell."]}}